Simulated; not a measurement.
{"formula": "CeNi2Al3", "space_group": "P6/mmm", "property": "relaxed structure and ground state", "method": {"name": "r²SCAN+D3", "program": "dft", "in_general": "The crystal is relaxed with density functional theory in a plane-wave PAW code, using r²SCAN+D3, with spin. That is r²SCAN, a meta-GGA functional, with the D3(BJ) correction for dispersion forces. DFT starts from a learned potential's guess (PET-MAD or PET-OMat) where that lies near the starting structure, and from the starting structure too where the guess goes far. A few collinear magnetic orders are tried wherever a moment survives, and the relaxation keeps the starting symmetry unless such an order lowers it. All this is at 0 K, for perfectly ordered crystals, without zero-point energy, spin–orbit coupling or a Hubbard U. D3 adds an attraction between pairs of atoms, whose strength goes by their elements and their numbers of neighbours. It is used with Becke–Johnson damping and without its three-body term. D4 has one, but its pair terms differ too, since they depend on charges and have other fitted numbers. In the binding between layers, chains or molecules, that difference outweighed the triples in about half of 38 crystals that we compared. For some elements the pairs' strength can change abruptly with the number of neighbours, which put steps of up to 75 meV per atom in the energies of their measured crystals as we scaled the cells. Such steps turned up with Cr, Mn, Fe, Co, Ni, Ge, Mo, Tc, Ru, Pd, In, Sn, W, Re, Tl and Pb, though seldom with some of them."}, "notes": ["r²SCAN leaves the 4f electron of trivalent Ce at the Fermi level, which can make an insulator a metal. A partly filled 4f shell has several states in r²SCAN, and a calculation can end in one that is up to 0.1 eV per atom above the lowest.", "The dispersion term of r²SCAN+D3 can change abruptly with an atom's number of neighbours. As we scaled measured crystals' cells, this put steps of up to 15 meV per atom in the energies of some with Ni. We didn't check this crystal or its elements' references for such a step. One could make its cell and energy wrong."], "structure": {"cell": {"a": 5.233, "c": 4.005}, "sites": [["Ce", "1a", 0, 0, 0], ["Ni", "2c", "1/3", "2/3", 0], ["Al", "3g", 0.5, 0, 0.5]], "relaxed_in": "r²SCAN+D3", "starting_structure": "a calculated one from the Materials Project", "before_relaxation": {"space_group": "P6/mmm", "cell": {"a": 5.25, "c": 4.016}, "sites": [["Ce", "1a", 0, 0, 0], ["Ni", "2c", "1/3", "2/3", 0], ["Al", "3g", 0.5, 0, 0.5]]}}, "values": {"volume_Å3_per_atom": 15.83, "density_g_per_cm3": 5.92, "formation_energy_eV_per_atom": -0.604, "band_gap_eV": 0.0, "magnetic_order": "antiferromagnetic", "net_spin_moment_μB_per_formula_unit": 0.0, "largest_atomic_spin_moment_μB": 0.53}, "notes_on_the_results": {"notes": ["Relaxed CeNi₂Al₃: space group P6/mmm, 6 atoms in the primitive cell, 15.83 Å³ per atom, 5.92 g/cm³", "Neighbours: Ce has 6 Ni at 3.02 Å and 12 Al at 3.29 Å. Ni has 6 Al at 2.51 Å, 3 Ce at 3.02 Å and 3 Ni at 3.02 Å. Al has 4 Ni at 2.51 Å, 4 Al at 2.62 Å and 4 Ce at 3.29 Å [icosahedron].", "Formation energy: −0.604 eV per atom, from fcc Ce (space group Fm-3m), ferromagnetic fcc Ni (space group Fm-3m) and fcc Al (space group Fm-3m).", "Magnetism: antiferromagnetic, with no net moment. Spins are parallel out to 4.00 Å, and opposed in 2/3 of the Ce–Ce pairs at 5.23 Å and in 2/3 at 6.59 Å. The spins form alternating (100) layers, 4.5 Å apart. The moments within atomic spheres, whose radii are about 0.4 of each atom's shortest bond and so grow with it, are Ce ±0.53 μB.", "This is the lowest state found from five collinear starts. On the structure relaxed from parallel spins, rougher runs with fewer k-points give the states these energies in meV per Ce, by the share of Ce–Ce pairs that are opposed: this order (none at 4.00 Å and 2/3 at 5.23 Å), −14.4; all at 4.00 Å and 2/3 at 5.23 Å, −1.9; parallel, 0; all at 4.00 Å and none at 5.23 Å (0.4 μB on Ce), +0.9. With each relaxed and with the full k-points, this state lies 12.7 meV per Ce below parallel spins. The list leaves out the state without moments, which lies at +2.1.", "Band gap (r²SCAN+D3): none, so it is a metal. The density of states at the Fermi level, averaged over about 0.1 eV, is 0.67 per eV per atom."]}, "run_times": {"this_calculation": ["r²SCAN+D3 single point, 9 runs: from 4 s (6 atoms, 441 k-points, light settings) to 51 s (12 atoms, 216 k-points, spin-polarised, light settings) on 4 vCPUs (AMD EPYC), summing to 3.6 min.", "r²SCAN+D3 single point, 2 runs (12 atoms, spin-polarised): 2.8 min (240 k-points, light settings) and 4.5 min (650 k-points) on 16 vCPUs (Intel Xeon).", "r²SCAN+D3 relaxation (6 atoms, 441 k-points, spin-polarised, 5 steps): 49 s on 4 vCPUs (AMD EPYC).", "r²SCAN+D3 relaxation, 2 runs (spin-polarised, 4 steps): 23 s (6 atoms, 1,300 k-points) and 69 s (12 atoms, 650 k-points) on 16 vCPUs (AMD EPYC).", "r²SCAN+D3 single point with band energies (12 atoms, 650 k-points, bands at 225 k-points, spin-polarised): 51 s on 16 vCPUs (AMD EPYC).", "s-dftd3, D3 dispersion energies at several volumes (6 atoms): 2 s on 4 vCPUs (Intel Xeon).", "Together these used 2.9 vCPU-hours."]}}